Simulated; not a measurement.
{"formula": "AgZnInTe3", "space_group": "Cm", "property": "point defect", "of": {"defect": "Pm on Ag's site"}, "method": {"name": "HSE06 supercell at one k-point, with the atoms held where r²SCAN+rVV10 left them after a search in PBEsol, and corrected for its size, with the 4f electrons of Pm held in the core, as many as Pm³⁺ has", "program": "VASP 6.6.1, with our DFT code for the band gap and the permittivities, and pydefect 0.10.1 for the correction", "known_error": "This sort of defect wasn't checked systematically, but donors' levels deeper than 0.1 eV were 0.3 eV from measured ones on average, and anion vacancies' 0.5 eV; any level at which the 4f shell of Pm gains or loses an electron is missing, and so is any charge that needs one."}, "notes": ["Charges from +2 to 0 were calculated, in a supercell of 48 atoms whose images lie 10.9 Å apart. There, at one mean-value k-point, away from Γ, VASP relaxed twelve defect structures with PBEsol, and then, with r²SCAN+rVV10, the best at each charge that the defect held. A relaxation stops, often at its first step in the second functional, once it is predicted to gain under 4 meV more in the first or 8 meV in the second, and that gain is counted. One that runs out of steps may have up to 50 meV left. The size correction (after Kumagai and Oba) uses a static permittivity of 11.3 to 12.0 by axis.", "Only the nearest neighbours are listed, so longer bonds may be left out.", "The remaining notes are on the crystal's structure and ground state.", "r²SCAN+rVV10 puts Cu's and Ag's filled d levels too high, so such a compound's gap is typically 0.6 to 1.1 eV too narrow, and can close.", "With spin–orbit coupling a gap in r²SCAN+rVV10 is usually too narrow, so it needn't be nearer the real one than the gap without."], "caution": "Some of these results are doubtful; see the notes after them.", "values": {"host_band_gap_eV": 1.02, "stable_charges": [2, 0], "further_charges_may_be_stable": true, "transition_levels": [{"charges": "+2/0", "above_valence_band_eV": 0.87, "below_conduction_band_eV": 0.15}]}, "structure": {"cell": {"a": 14.823, "b": 4.45, "c": 6.367, "beta": 115.52}, "sites": [["Ag", "2a", 0, 0, 0], ["Zn", "2a", 0.3389, 0, 0.3382], ["In", "2a", 0.6688, 0, 0.6552], ["Te", "2a", 0.1746, 0, 0.9364], ["Te", "2a", 0.4945, 0, 0.2489], ["Te", "2a", 0.8377, 0, 0.5656]], "relaxed_in": "r²SCAN+rVV10", "starting_structure": "a calculated one, made by putting other elements into a structure from the Materials Project or the Crystallography Open Database and relaxing it with the learned potential PET-OMat"}, "ground_state": {"method": "r²SCAN+rVV10", "program": "our DFT code", "energy_above_hull_meV_per_atom": 14, "magnetic_order": "none"}, "notes_on_the_results": {"notes": ["VASP then ran HSE06 on four of the defect's structures and on the perfect cell, with the atoms held. Those are the states that were stable in r²SCAN or might become so, and the hybrid hasn't tested any other charge. The valence-band top is the perfect cell's highest level, moved by r²SCAN's step from its k-point to the true top, and the gap of 1.0 eV is HSE06's by our DFT code. These values leave out spin–orbit coupling, which narrows the ground state's gap by 0.12 eV.", "As the Fermi level rises through the gap, the defect's charge goes from +2 to 0. (+2/0) lies 0.87 eV above the valence-band top and 0.15 eV below the conduction-band bottom. It takes more than one electron at once (negative U), and there the charge +1 lies 0.11 eV higher by a hydrogen-like estimate. No negative state was found to be stable in the gap.", "Counting from the valence-band top, the study from r²SCAN+rVV10's energies, in the same gap, has (+2/0) at 0.77 eV.", "At a charge of +2, it has 4 Te at 3.00 to 3.06 Å, where Ag had 4 Te at 2.75 to 2.79 Å. At a charge of 0, it has 5 Te at 2.96 to 3.28 Å and 1 Ag at 3.55 Å, where Ag had 4 Te at 2.75 to 2.79 Å, and lies 1.0 Å off the site, and one Te atom has moved 1.1 Å towards the defect's site.", "The 4f electrons of Pm are held in the core, so any band edge, level or trapping that they would bring is left out. No run was made at a negative charge, since the search stops where PBEsol shows no level of the defect's own for more electrons, so such a state isn't ruled out."]}, "run_times": {"this_property": ["Our DFT code, r²SCAN single point, 2 runs (6 atoms): 9 s (48 k-points) and 20 s (192 k-points) on 4 vCPUs (AMD EPYC).", "Our DFT code, r²SCAN single point with band energies (6 atoms, 135 k-points, bands at 164 k-points): 15 s on 16 vCPUs (AMD EPYC).", "Our DFT code, r²SCAN single point with band energies, 2 runs (6 atoms, 135 k-points): 21 s (bands at 16 k-points) and 30 s (bands at 4 k-points) on 4 vCPUs (AMD EPYC).", "Our DFT code, HSE06 single point with band energies (6 atoms, 72 k-points, bands at 1 k-point): 72 s on 16 vCPUs (AMD EPYC).", "Our DFT code, HSE06 single point (6 atoms, 72 k-points): 63 s on 16 vCPUs (AMD EPYC).", "Our DFT code, r²SCAN DFPT Γ-point phonons, permittivity and Born charges with their ground state (6 atoms, 192 k-points, further k-points of its own for the field's response): 1.7 min on 16 vCPUs (AMD EPYC).", "pydefect, finite-size charge corrections, 19 runs: 2 to 3 s each on 4 vCPUs (AMD EPYC), summing to 44 s.", "Its runs, timed or not, include those on the perfect crystal, and the semilocal search for the defect's structures."]}}